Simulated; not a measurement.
{"formula": "Tl4Y3BiS8", "space_group": "R-3m", "property": "refractive index and optical absorption", "method": {"name": "r²SCAN with spin–orbit coupling, by independent particles, with the shift that would give HSE06's gap without the coupling, and without excitons, local fields or phonons", "program": "dft", "known_error": "In our tests it missed 15 measured gaps of compounds of Tl, Pb or Bi by 0.4 eV on average, mostly too low, and eight refractive indices were 4% too high."}, "notes": ["Each transition is smeared by 0.1 eV, which limits how well an onset is placed.", "The remaining notes are on the crystal's structure and ground state.", "Without spin–orbit coupling, the gap in r²SCAN+rVV10 of a compound of Pb, Bi or Po can be far wider than the real one, as it is in PbTe and Bi₂Te₃.", "With spin–orbit coupling a gap in r²SCAN+rVV10 is usually too narrow, so it needn't be nearer the real one than the gap without."], "caution": "Some of these results are doubtful; see the notes after them.", "structure": {"cell": {"a": 8.046, "c": 22.292}, "sites": [["Tl", "3a", 0, 0, 0], ["Tl", "9e", 0.5, 0, 0], ["Y", "9d", 0.5, 0, 0.5], ["Bi", "3b", 0, 0, 0.5], ["S", "6c", 0, 0, 0.2332], ["S", "18h", 0.1632, 0.8368, 0.0989]], "relaxed_in": "r²SCAN+rVV10", "starting_structure": "a calculated one from the Alexandria database"}, "values": {"refractive_index_at_long_wavelengths": 2.89, "electronic_permittivity": 8.36, "refractive_index_at_589_nm": 3.36, "refractive_index_at_589_nm_by_polarisation": {"across c": 3.31, "along c": 3.46}, "birefringence_at_long_wavelengths": 0.088, "birefringence_at_589_nm": 0.152, "abbe_number": null, "onset_of_direct_absorption_at_1_per_μm_eV": 1.65, "onset_above_band_gap_eV": 0.78, "onset_of_direct_absorption_at_10_per_μm_eV": 2.35, "direct_absorption_at_589_nm_per_μm": 4.3, "efficiency_of_an_ideal_solar_cell_0.5_μm_thick_by_direct_absorption_percent": 12.5}, "ground_state": {"method": "r²SCAN+rVV10", "program": "dft", "energy_above_hull_meV_per_atom": 0, "magnetic_order": "none"}, "notes_on_the_results": {"notes": ["Every transition is moved up by 0.23 eV, which without the coupling would make the least direct gap 2.25 eV, as in HSE06. The coupling narrows r²SCAN's least direct gap by 0.71 eV, to 1.31 eV, which the shift makes 1.54 eV. It narrows r²SCAN's band gap by 0.69 eV, and the same change turns the 1.56 eV in HSE06 into 0.87 eV. The calculated cell is nearly 4 copies of a smaller one, whose bands it folds together, so the least direct gap here may be an indirect gap of that smaller cell.", "The polarisations' onsets lie close together: their spread, from where one reaches 1 per μm to where all do, is 0.01 eV.", "Up to 9 eV, the mean ε₂, smoothed by 0.1 eV, has a peak of 14 at 4.6 eV.", "Light of 589 nm lies above the direct gap, so the index there is the real part of a complex one, which we haven't tested and which can change fast with the wavelength. The mean index rises by 0.2349 from 656 to 486 nm, for an Abbe number of 10.0, which doesn't count, since the crystal absorbs at or near those wavelengths.", "Sunlight (AM1.5G) offers 52.1 mA/cm² above the band gap of 0.87 eV, of which a film 500 nm thick on a mirror, with no reflection at its front, absorbs 23.9 by direct transitions. With only the radiative loss of a perfect absorber with that gap, a film's efficiency would be 12.5%. With so indirect a gap a real film also absorbs with a phonon's help, as silicon does, and could be far more efficient.", "Without the coupling, by the same functional and shift, absorption would reach 1 per μm at 2.30 eV, which is 0.74 eV above its band gap of 1.56 eV; the spread between polarisations would be 0.19 eV; the index at 589 nm would be 3.15; a film's efficiency would be 10.2%."]}, "run_times": {"this_property": ["r²SCAN single point, 2 runs (16 atoms): 11 s (25 k-points) and 25 s (100 k-points) on 4 vCPUs (Intel Xeon).", "r²SCAN single point with band energies (16 atoms, 25 k-points, bands at 35 k-points): 11 s on 16 vCPUs (Intel Xeon).", "r²SCAN single point with band energies, 2 runs (16 atoms, 25 k-points): 12 s (bands at 7 k-points) and 15 s (bands at 13 k-points) on 4 vCPUs (Intel Xeon).", "HSE06 single point (16 atoms, 50 k-points): 30 s on 16 vCPUs (Intel Xeon).", "r²SCAN+SOC single point with band energies (16 atoms, 25 k-points, with a search for the band edges over many further k-points): 11 s on 16 vCPUs (Intel Xeon).", "r²SCAN+SOC single point with independent-particle optics (16 atoms, 4×4×4 k-mesh, 12×12×12 k-mesh for the optics, 330 bands): 17 min on 16 vCPUs (Intel Xeon).", "r²SCAN single point with independent-particle optics (16 atoms, 4×4×4 k-mesh, 12×12×12 k-mesh for the optics, 165 bands): 84 s on 16 vCPUs (Intel Xeon).", "r²SCAN single point with independent-particle optics (16 atoms, 50 k-points, 165 bands, k·p interpolation between the k-points): 1.8 min on 4 vCPUs (Intel Xeon).", "Together these used 5.2 vCPU-hours."]}}